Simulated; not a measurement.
{"formula": "Mg2Pt3Ge2", "space_group": "R3m", "property": "relaxed structure and formation energy", "method": {"name": "r²SCAN", "program": "our DFT code", "known_error": "On alloys and other crystals with few anions or none in our tests, it missed measured formation enthalpies by 0.05 eV per atom and volumes by 1.5% on average. Its competing phases and elements may have used any of our builds. Put on one zero, their energies agreed within 0.13 meV per atom in nine of ten, but about one magnetic run in fifty ended in another state."}, "notes": ["A learned potential took the relaxation's first steps, and DFT finished it. No distortion of lower symmetry was looked for, except any that an order of spins or orbitals brings, so the crystal may be unstable against one.", "The values with spin–orbit coupling rest on a further run, with no atom moved. All the others leave it out. In our tests on six compounds, our DFT code and VASP differed by 0.01 eV per atom on average in the coupling's effect on the formation energy.", "The hull is built from a list of measured and predicted phases of these elements, in the same method. Most of those were relaxed by a learned potential and then loosely by DFT, which in a few left the potential's cell as it was.", "In our tests the cohesive energies of 22 transition metals missed by 0.4 eV per atom on average, and a compound carries its elements' errors in proportion.", "The states at the Fermi level are averaged over about 0.1 eV.", "A label such as Mg1 counts that element's sites, in the structure's order.", "The formation energy is relative to hcp Mg, fcc Pt and diamond Ge.", "Our list of phases has no other structure of this formula, so none was compared."], "values": {"formation_energy_eV_per_atom": -0.598, "energy_above_hull_meV_per_atom": 118, "cohesive_energy_eV_per_atom": 4.63, "band_gap_eV": 0.0, "states_at_fermi_level_per_eV_per_atom": 0.61, "unenhanced_sommerfeld_coefficient_mJ_per_K2_per_mol_of_atoms": 1.45, "density_g_per_cm3": 11.13, "volume_Å3_per_atom": 16.61, "magnetic_order": "none", "formation_energy_with_spin_orbit_eV_per_atom": -0.566, "band_gap_with_spin_orbit_eV": 0.0, "states_at_fermi_level_with_spin_orbit_per_eV_per_atom": 0.61, "dimensions_of_bonding": 3, "is_polar": true, "nearest_neighbours_Å": {"Mg–Pt": 2.59, "Pt–Ge": 2.62}, "neighbours": {"Mg1": "5 Pt (1 at 2.59 and 4 at 2.73 Å) and 6 Ge (3 at 2.98 and 3 at 3.09 Å)", "Mg2": "7 Pt (3 at 2.60, 3 at 2.75 and 1 at 2.79 Å) and 3 Ge at 3.00 Å [3 more Ge at 3.25 Å]", "Pt1": "4 Mg (1 at 2.59 and 3 at 2.60 Å), 4 Ge (1 at 2.65 and 3 at 2.72 Å) and 3 Pt at 3.04 Å", "Pt2": "4 Ge (1 at 2.62 and 3 at 2.63 Å), 4 Mg (3 at 2.73 and 1 at 2.79 Å) and 3 Pt at 3.04 Å", "Pt3": "4 Ge (3 at 2.70 and 1 at 2.71 Å), 4 Mg (1 at 2.73 and 3 at 2.75 Å) and 6 Pt at 3.04 Å", "Ge1": "7 Pt (3 at 2.63, 1 at 2.65 and 3 at 2.70 Å) and 3 Mg at 3.09 Å [3 more Mg at 3.25 Å]", "Ge2": "5 Pt (1 at 2.62, 1 at 2.71 and 3 at 2.72 Å) and 6 Mg (3 at 2.98 and 3 at 3.00 Å)"}, "lowest_mixture_of_other_formulas": [{"formula": "Mg4Pt7Ge6", "space_group": "Im-3m", "share_of_atoms": 0.809, "formation_energy_eV_per_atom": -0.669, "structure_is_by_analogy": true}, {"formula": "MgPt", "space_group": "P4/mmm", "share_of_atoms": 0.191, "formation_energy_eV_per_atom": -0.912, "structure_is_by_analogy": true}], "energy_above_that_mixture_meV_per_atom": 118}, "structure": {"cell": {"a": 4.376, "c": 21.038}, "sites": [["Mg", "3a", 0, 0, 0], ["Mg", "3a", 0, 0, 0.4846], ["Pt", "3a", 0, 0, 0.1229], ["Pt", "3a", 0, 0, 0.6171], ["Pt", "3a", 0, 0, 0.8701], ["Ge", "3a", 0, 0, 0.2486], ["Ge", "3a", 0, 0, 0.7414]], "relaxed_in": "r²SCAN", "before_relaxation": {"source": "a calculated one from the Open Quantum Materials Database", "space_group": "R3m", "cell": {"a": 4.414, "c": 21.297}, "sites": [["Mg", "3a", 0, 0, 0], ["Mg", "3a", 0, 0, 0.4866], ["Pt", "3a", 0, 0, 0.1224], ["Pt", "3a", 0, 0, 0.6185], ["Pt", "3a", 0, 0, 0.8702], ["Ge", "3a", 0, 0, 0.2487], ["Ge", "3a", 0, 0, 0.7421]]}}, "notes_on_the_results": {"notes": ["No lower state came from starting with parallel or opposed spins."]}, "run_times": {"relaxation_and_ground_state": ["The learned potential PET-MAD, first guess at the structure, which DFT may not use (7 atoms): 13 s on 4 vCPUs (AMD EPYC).", "Our DFT code, r²SCAN single point, 9 runs: from 8 s (7 atoms, 256 k-points, light settings) to 27 s (14 atoms, 128 k-points, spin-polarised, light settings) on 4 vCPUs, summing to 2.3 min.", "Our DFT code, r²SCAN single point, 2 runs (14 atoms, 128 k-points, spin-polarised, light settings): 16 s each on 16 vCPUs (AMD EPYC).", "Our DFT code, r²SCAN relaxation (7 atoms, 392 k-points, 5 steps): 17 s on 4 vCPUs (AMD EPYC).", "Our DFT code, r²SCAN single point with band energies (7 atoms, 392 k-points, bands at 213 k-points): 31 s on 4 vCPUs (Intel Xeon).", "Our DFT code, r²SCAN single point with density of states (7 atoms, 196 k-points, 1,568-point k-mesh for the density of states): 18 s on 4 vCPUs (Intel Xeon).", "Our DFT code, r²SCAN+SOC single point with density of states (7 atoms, 196 k-points, 1,568-point k-mesh for the density of states): 22 s on 16 vCPUs (Intel Xeon).", "Together these used 29 vCPU-minutes."]}}